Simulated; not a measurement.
{"formula": "KLaS2", "space_group": "R-3m", "property": "self-trapping of a carrier as a small polaron", "of": {"carrier": "electron"}, "method": {"name": "r²SCAN+rVV10 supercell at one k-point, searched from several distortions in PBEsol, with the carrier's self-interaction avoided by taking its energy from an orbital of the distorted, neutral cell and its forces from a run with a twentieth of it", "program": "VASP 6.6.1, with our DFT code for the permittivities", "known_error": "In 34 cases in oxides and halides, of which only three were free holes, it agreed with measurement on whether a carrier traps itself."}, "notes": ["The remaining notes are on the crystal's structure and ground state.", "The gap in r²SCAN+rVV10 is typically 20 to 30% too narrow, by our tests."], "structure": {"cell": {"a": 4.273, "c": 21.747}, "sites": [["K", "3a", 0, 0, 0], ["La", "3b", 0, 0, 0.5], ["S", "6c", 0, 0, 0.2374]], "relaxed_in": "r²SCAN+rVV10", "starting_structure": "a measured one from the Crystallography Open Database"}, "values": {"trapping_energy_eV": 0.0}, "ground_state": {"method": "r²SCAN+rVV10", "program": "our DFT code", "energy_above_hull_meV_per_atom": 0, "magnetic_order": "none"}, "notes_on_the_results": {"notes": ["The supercell has 48 atoms, and its images lie 11.5 Å apart. In that cell, at one mean-value k-point, away from Γ, VASP relaxed three starting distortions with PBEsol, in which none bound the electron, and then the likeliest of them with r²SCAN+rVV10. In r²SCAN+rVV10, at that k-point, the undistorted cell's lowest empty orbital is 76% on La, 12% on S and 12% on K, counting only what lies within spheres about the atoms, which would miss much of it if it is s-like.", "No self-trapped electron was found. From the likeliest starting structure it spread too far to count as localised in both functionals, even when the forces that it exerts on the atoms were artificially increased. So the trapping energy is given as 0. A large polaron, wider than the cell, isn't ruled out.", "A starting distortion around a single atom was calculated for La and K, and for no other element. Much of the conduction-band bottom lies on La, whose 4f levels r²SCAN+rVV10 puts too low, so the result is less certain than usual."]}, "run_times": {"this_property": ["Our DFT code, r²SCAN single point, 2 runs (4 atoms): 4 s (108 k-points) and 5 s (392 k-points) on 4 vCPUs (AMD EPYC).", "Our DFT code, r²SCAN single point with band energies, 2 runs (4 atoms, 108 k-points): 5 s (bands at 68 k-points) and 6 s (bands at 8 k-points) on 4 vCPUs (AMD EPYC).", "Our DFT code, r²SCAN DFPT Γ-point phonons, permittivity and Born charges with their ground state (4 atoms, 108 k-points, further k-points of its own for the field's response): 33 s on 4 vCPUs (Intel Xeon).", "pydefect, finite-size charge corrections: 3 s on 4 vCPUs (AMD EPYC)."]}}